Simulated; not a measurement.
{"material": "amorphous Si₂N₂O", "defect": "Al in place of Si", "method": "These results are calculated by density functional theory, in the hybrid HSE06 unless a key names another functional. The film is modelled by 6 periodic cells, with no surface, which were chosen from 32 for a low energy, a wide gap and few dangling bonds. First the learned potential PET-MAD-S 1.6 quenched 1 from the melt at about 60 K/ps, with springs to keep hot anions from pairing; learned NEP potentials quenched 5 from the melt at about 4 K/ps and a chosen density, with springs against gas molecules, and the learned PET-MAD-S 1.6 annealed those. r²SCAN then aged each by keeping whichever of over 100 local disturbances lowered it, and r²SCAN+rVV10 relaxed it to zero stress. Plain r²SCAN then relaxed its atoms once more. Each site is a random Si atom of a cell. The film only relaxes about the defect, and isn't melted or annealed with it, so an impurity that was there during growth may be bonded otherwise. Our plane-wave PAW DFT code relaxed each charge at fixed volume and spin, first in r²SCAN (500 eV) from distorted starts and from the neighbouring charges' structures, and then in HSE06 (450 eV) from the best of those, at the k-point (¼, ¼, ¼), with Γ too for the band edges. Spin–orbit coupling and zero-point motion are left out. Charged cells have Kumagai and Oba's correction, and vertical levels that of Gake et al., both in our own code, with the film's dielectric constants from perturbation theory in r²SCAN, at Γ in one to three of its cells.", "known_error": "In our tests, mostly on vacancies, H and main-group guests in oxides and nitrides, a site's thermodynamic level in HSE06 moved by 0.05 eV in VASP at the same structures (root mean square), by 0.2 in a cell four times as large, and by 0.2 with 60% more starts, which moved a mean of six sites by 0.1. Most hardly moved, and a few by 1 eV or more. Those starts moved HSE06's vertical levels by 0.4 eV, and formation energies in both HSE06 and r²SCAN by 0.2, apart from two sites in Si₃N₄. Where we compared them, HSE06's gaps of such cells lay from about 1.5 eV under measured ones (SiO₂ and AlN) to about 1 over (Nb₂O₅), so whether a level near an edge is in a real film's gap isn't settled.", "check_against_measurements": "We found no measured level of an identified defect in an amorphous nitride. In HSE06, eleven vertical levels in amorphous oxides were 0.9 eV from measured absorption, photoemission and detrapping energies (root mean square), which misses our bar of 0.6, though an absorption also has the attraction that these leave out. The error in a change was 1.2 eV, against 2.1 for predicting none. HSE06's thermodynamic levels in two silicate glasses failed against redox potentials in melts: under 80% of pairs were in order, and changes were worse than predicting none. A melt compensates each charge and these cells don't, and the errors follow the defect's charge, by about 1 eV for each unit.", "definitions": "A level is the Fermi level at which two relaxed charges are equal in energy, whatever barrier lies between them. A vertical level keeps the atoms of its first charge, and has no attraction between electron and hole. Each method's edges are its own highest filled and lowest empty levels of the same cell with nothing added. They can be tail states, and they and the film's own traps can lie on the miscoordinated atoms that a fast quench leaves. U is the level at which a charge gains an electron less that at which it loses one. It is given only at sites where every carrier is on or beside the defect, and the spin on the Al changes in both steps with no bond between anions made or broken, so its mean needn't be the difference of the mean levels. A carrier counts as spread if under about half of it lies in a sphere of 15 atoms' volume. So small a cell can't hold a shallow, hydrogen-like state. A state with no unpaired electron is spin-restricted. Each method has its own state of each charge, which is the lowest that it found, except that one with a spread carrier has to be 0.7 eV lower to count, and one with a carrier trapped elsewhere 0.5 eV. Charges that weren't tried can be lower, as the film itself can trap further carriers. A bond is any contact within 0.45 Å of the covalent radii's sum that no third atom bridges at over 80°. Formation energies have the Fermi level at the method's own valence edge, and exchange atoms with fcc Al and Si. They leave out what the glass itself gained, where undoing the defect shows a gain. If the Al held all the change, its formal valence would be the charge plus 4.", "charges_tried": ["0", "−1"], "sites": 6, "levels": [{"charges": "0/−1", "above_valence_edge_in_hse06_ev": {"mean": 0.91, "standard_deviation": 0.25, "sites": 6}, "below_conduction_edge_in_hse06_ev": {"mean": 3.77, "standard_deviation": 0.48, "sites": 6}, "above_valence_edge_by_site_in_hse06_ev": [0.64, 0.87, 1.02, 0.87, 0.73, 1.35], "above_valence_edge_where_all_carriers_are_on_or_beside_the_defect_in_hse06_ev": {"mean": 0.75, "standard_deviation": 0.16, "sites": 2}, "above_valence_edge_in_r2scan_ev": {"mean": 0.38, "standard_deviation": 0.21, "sites": 6}, "notes_on_hse06": ["At 4 of the 6 sites a carrier lies mainly on the film's atoms beyond the defect's first neighbours at charge 0, in a trap that the film has anyway or that the defect made.", "At 2 of the 6 sites the spin changes on the atoms beside the Al, and hardly on the Al itself."]}], "vertical_levels": [{"from_charge": "0", "to_charge": "−1", "above_valence_edge_in_hse06_ev": {"mean": 2.13, "standard_deviation": 0.51, "sites": 2}, "below_conduction_edge_in_hse06_ev": {"mean": 2.83, "standard_deviation": 0.76, "sites": 2}, "above_valence_edge_by_site_in_hse06_ev": [1.77, null, null, 2.49, null, null], "notes_on_hse06": ["At 4 of the 6 sites there is no value, as a carrier lay away from the defect, the orbital nearest the gap wasn't the defect's, the changed state wasn't found on it, or a calculation failed. The mean leaves such sites out."]}], "states_in_hse06": [{"charge": "0", "sites_by_where_its_carriers_lie": {"some trapped elsewhere in the film": 4, "on or beside the defect": 2}, "sites_where_it_is_the_lowest_of_the_charges_tried_somewhere_in_the_gap": 6, "sites_by_unpaired_electrons": {"1": 6}, "sites_by_element_with_most_spin": {"N": 6}, "the_guests_spin_and_bonds_are_of": "the 2 of these sites with no carrier elsewhere", "spin_on_the_added_Al_where_the_state_has_unpaired_electrons": {"mean": 0.0, "standard_deviation": 0.0, "sites": 2}, "bonds_of_the_added_Al": {"N": {"mean_number": 3.5, "mean_length_angstrom": 1.84}, "O": {"mean_number": 0.5, "mean_length_angstrom": 1.86}}, "formation_energy_in_r2scan_ev": {"mean": 0.79, "standard_deviation": 0.59, "sites": 6}}, {"charge": "−1", "sites_where_it_is_the_lowest_of_the_charges_tried_somewhere_in_the_gap": 6, "sites_by_unpaired_electrons": {"0": 6}, "bonds_of_the_added_Al": {"N": {"mean_number": 3.2, "mean_length_angstrom": 1.87}, "O": {"mean_number": 1.0, "mean_length_angstrom": 1.79}}, "formation_energy_in_r2scan_ev": {"mean": 1.17, "standard_deviation": 0.48, "sites": 6}}], "film": {"cells": 6, "atoms_in_a_cell": {"N": 44, "O": 22, "Si": 44}, "atoms_of_all_its_cells_by_number_of_bonds_in_r2scan": {"N": {"2": 3, "3": 257, "4": 4}, "O": {"2": 128, "3": 4}, "Si": {"4": 259, "5": 5}}, "density_in_r2scan_rvv10_g_per_cm3": 2.84, "static_dielectric_constant_in_r2scan": 6.31, "electronic_dielectric_constant_in_r2scan": 3.33, "gap_in_hse06_ev": 4.68, "gap_in_r2scan_ev": 3.73, "cells_found_to_trap_one_hole_stably_with_nothing_added_in_hse06": "6 of 6", "level_of_that_hole_above_valence_edge_in_hse06_ev": {"mean": 0.44, "standard_deviation": 0.3, "sites": 6}, "cells_found_to_trap_one_electron_stably_with_nothing_added_in_hse06": "6 of 6", "level_of_that_electron_above_valence_edge_in_hse06_ev": {"mean": 3.75, "standard_deviation": 0.5, "sites": 6}}, "run_times": ["a batch of r²SCAN relaxations in our DFT code, 43 runs (110 atoms): 11 to 560 s each on 16 vCPUs (AMD EPYC).", "a batch of r²SCAN single points in our DFT code, 6 runs (110 atoms): 8 to 13 s each on 16 vCPUs (AMD EPYC).", "a batch of HSE06 relaxations in our DFT code, 24 runs (110 atoms): 46 to 1,009 s each on 16 vCPUs (AMD EPYC).", "a batch of HSE06 single points in our DFT code, 8 runs (110 atoms): 23 to 69 s each on 16 vCPUs (AMD EPYC)."]}